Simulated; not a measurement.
{"formula": "TiW7", "space_group": "P4/mmm", "property": "Raman spectrum", "method": {"name": "harmonic modes at Γ, from force constants by perturbation theory in r²SCAN", "program": "The DFT code, with our own scripts for the modes and their symmetries", "known_error": "In our tests on 8 metals, half of 23 measured Raman lines were met within 2.1%, but three were 13 to 15% off."}, "notes": ["The lines' areas aren't calculated.", "The k-points can move a metal's low modes far: in our tests a denser mesh raised one by half in one metal, and made a large imaginary one real in another.", "The values leave out spin–orbit coupling."], "caution": "Some of these results are doubtful; see the notes after them.", "values": {"lines_allowed_by_symmetry": 4, "strongest_line_cm-1": null, "strongest_line_percent_of_area": null, "strongest_line_efficiency_1e-9_per_cm_per_sr": null, "total_efficiency_1e-9_per_cm_per_sr": null, "lines": [{"frequency_cm-1": 134, "symmetry": "Eg", "kinetic_energy_and_motion": "W 100%"}, {"frequency_cm-1": 178, "symmetry": "Eg", "kinetic_energy_and_motion": "W 100%"}, {"frequency_cm-1": 180, "symmetry": "B1g", "kinetic_energy_and_motion": "W 100%"}, {"frequency_cm-1": 202, "symmetry": "A1g", "kinetic_energy_and_motion": "W 100%"}], "optical_modes_by_where_symmetry_allows_them": {"Raman": "A1g + B1g + 2Eg", "infrared": "4A2u + 5Eu", "neither Raman nor infrared": "B2u"}}, "structure": {"cell": {"a": 4.474, "c": 6.326}, "sites": [["Ti", "1a", 0, 0, 0], ["W", "1b", 0, 0, 0.5], ["W", "1c", 0.5, 0.5, 0], ["W", "1d", 0.5, 0.5, 0.5], ["W", "4i", 0, 0.5, 0.2507]], "relaxed_in": "r²SCAN", "starting_structure": "a calculated one from the Open Quantum Materials Database"}, "ground_state": {"method": "r²SCAN", "program": "dft", "energy_above_hull_meV_per_atom": 0, "magnetic_order": "none"}, "notes_on_the_results": {"notes": ["In r²SCAN the crystal has no gap, so any laser would be in resonance.", "A separate calculation of its harmonic spectrum, by frozen waves, found no imaginary mode at its own wavevectors."]}, "run_times": {"this_property": ["r²SCAN DFPT Γ-point phonons with their ground state (8 atoms, 720 k-points): 7.6 min on 16 vCPUs (AMD EPYC)."]}}